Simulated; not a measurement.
{"step": "Ni(tmeda)Cl2* → NiCl2* + tmeda*", "covered_by": "CH3*, 8 in the cell, or 5.2 a nm²", "abbreviations": {"tmeda": "tetramethylethylenediamine, C6H16N2"}, "face": "NiSi(111)", "about": "Part of a network of reactions for the thermal atomic layer deposition of NiSi on itself. The slab was cut from the crystal at rev-vdW-DF2's lattice (a = 5.156, b = 3.364, c = 5.600 Å), and is 8.2 Å thick, with its lowest 57% of atoms held and Ni and Si outermost. In rev-vdW-DF2 it had the lowest surface energy, by only 1 to 3%, of 39 endings of 9 low-index faces that aren't polar, each in its smallest cell, at chemical potentials midway between those of the film's equilibria with its two neighbouring solids. In rev-vdW-DF2's tests of this slab with Cl, CO and an adatom, a finer k-mesh than the energies' moved an energy of adsorption by up to 0.01 eV (0.8%), a wider cell (where the site was the same) by 0.009 eV (0.7%), and more held layers by 0.03 eV (2.3%), where the percentages are of those energies' mean size.", "method": "Plane-wave PAW DFT in our DFT code. rev-vdW-DF2 made the structures and vibrations, from starts that learned potentials proposed, and r²SCAN+rVV10, optB88-vdW and RPBE are single points on those structures. optB88-vdW is close kin to rev-vdW-DF2, so their agreement shows little. RPBE has no dispersion, so it binds large fragments too weakly, to the slab and to each other. A star marks what is adsorbed. Energies are electronic, with no zero-point energy unless they say so. PET-MAD ran with D3 dispersion. The slab is Ni56Si64, with its lowest 68 atoms held, in a cell of 1.54 nm² by 30 Å, with a dipole correction. Its k-mesh is 2×2 shifted for structures and 3×3 shifted for energies, which are extrapolated from a Gaussian smearing of 0.2 eV. Each energy had a search for lower electronic states. rev-vdW-DF2's also tested for a magnet, and the other methods have spin only where it found one. In a bond or a structure the slab's atoms are marked (s) and the layer's (l), and z is from the slab's highest atom under the layer alone. Atoms count as bonded within 1.22 times the sum of their covalent radii plus 0.1 Å, and hollows of different stacking aren't told apart. Wavenumbers are with the slab held still, so by the reduced mass the stretch of a bond to one of its atoms is too low, by up to about half where that atom is much the lighter. The layer is held still too, so the stretch of a heavy atom's bond to one of its light atoms can be several times too low. The layer's copies are spectators, and whatever the equation names is added to them. Every structure has that same count, which stay whole on the slab but are arranged anew, and its energy is taken against the layer alone, as its own search arranged it, which needn't be the lowest way. What is added can squeeze the spectators into the rest of a small cell, which can cost more than on a wide face at this coverage. Only a metal atom that is added, bare or in a complex, may bond to spectators, and not if one of its ligands is their like. Any other bond to one counts as another species, and so as another step. Whether such a layer would form, or last at a process's temperature, isn't tested here. Each reactant and product is at its lowest found, in a cell of its own with the whole layer. But Ni(tmeda)Cl2* was sought by landing the free molecule, so a lower form may lie behind a barrier. A path may pass through such a form, and the values still count from the given one.", "the_layer_alone_in_rev-vdW-DF2": {"copies_by_their_bonds": {"C to 1 Si": 8}}, "search": "The learned potential PET-MAD began 32 scans, tried tops in 32 further arrangements of the spectators, and refined the lowest. DFT tried 1 of its lowest paths, and a lower one may exist. Moves between sites, of the spectators too, are taken to be faster than the step.", "known_errors": ["Against 15 barriers of small molecules on Ru, Rh, Ir and NiAl, derived from measurements (three are those of functionals that match molecular beams, one of them RPBE), the mean absolute error was 0.41 eV (46% of the mean size) in rev-vdW-DF2, 0.50 (55%) in r²SCAN+rVV10, 0.35 (39%) in optB88-vdW and 0.16 (18%) in RPBE. On average rev-vdW-DF2 put the 7 from the gas 0.56 eV (77%) too low, the 5 splittings on the surface 0.29 eV (31%) too low and the 3 recombinations 0.28 eV (22%) too high. In rev-vdW-DF2, 29 differences between them of over 0.2 eV (0.87 on average) were 58% off, and 86% had the right sign. So rev-vdW-DF2 missed our pass mark (0.2 eV and 25%, with differences under 50% off and 85% right in sign). RPBE met it. Trends between faces are barely tested. No measured case had a halogen, a precursor or a large ligand, or was on Mo or a silicide.", "In all 26 whole reactions that were checked against tabulated enthalpies (of metal halides, carbonyls and RuO₄), all four methods put the way from the gaseous precursor to the film too far uphill, by a mean 1.6 to 1.9 eV a molecule (47% to 57% of the mean size). Their spread doesn't show this error, and how it's shared among the steps is unknown.", "That check is of clean faces. Among spectators only two values were checked, water's binding among O on Ru and CO's barrier to burning among O on Rh (with 0.44 of a layer, against the measured 0.5), and the mean absolute error was 0.18 eV (20% of the mean size) in rev-vdW-DF2, 0.33 (37%) in r²SCAN+rVV10, 0.18 (21%) in optB88-vdW and 0.27 (30%) in RPBE. These are too few for a pass.", "A lower arrangement may exist. A fragment that is no step's reactant has seldom had such a start.", "Of 161 random states and tops on covered faces, a search twice as long from another seed found one lower by over 0.1 eV for 29 (18%), by 1.12 eV at most, and only a higher one for 25. It found one for 1 of the 2 that had none.", "In 14 random cases with no spin in the narrower cells, VASP's r²SCAN+rVV10 gave the saddles' heights over their two ends within 0.008 eV of this program's on average (1.0% of their mean size), and 0.04 eV at worst."], "outcome": "The top is a saddle that was converged on DFT's forces, with a negative curvature along its mode. DFT relaxations from its two sides gave the structures before and after it. Those could stop at 0.05 eV/Å, so either may be a shelf and no true minimum. It's the highest point of a path of several stages, not all of which DFT followed. The reactants are still whole on both sides of this saddle, so it only changes how they're bound. A further search went on from there towards the products, and its top lies 0.23 eV lower in rev-vdW-DF2, though that is no converged saddle.", "top_above_the_reactants_eV": {"covered": {"rev-vdW-DF2": 0.92, "r²SCAN+rVV10": 0.65, "optB88-vdW": 0.92, "RPBE": 1.5, "range": "0.85 eV, 85% of their mean size (0.27 eV without RPBE)"}}, "top_above_the_free_molecule_eV": {"covered": {"rev-vdW-DF2": 0.31, "r²SCAN+rVV10": 0.56, "optB88-vdW": 0.1, "RPBE": 2.17, "range": "2.07 eV, 264% of their mean size (0.46 eV without RPBE)", "signs": "agree"}}, "rates": {"about": "By transition-state theory, at kT/h over the highest in free energy of the top and the two sides, with no tunnelling, diffusion or count of equivalent paths. Where two fragments meet, a constant is per site, and is to be multiplied by both coverages. The adsorbate's atoms vibrate harmonically on a rigid slab, with imaginary modes and those under 50 cm⁻¹ raised to that, which understates the entropy of what is loosely bound. They leave out the layer's own vibrations and the entropy of its arrangements. The products apart have no energy here, so no rise to them is counted.", "°C": [200, 300, 400], "forward": {"rev-vdW-DF2_zero_point_change_to_the_top_eV": -0.05, "rev-vdW-DF2_prefactor_over_the_top_at_300_°C_per_s": "5.1e+12", "log10_rate_constant_per_s": {"rev-vdW-DF2": [3.4, 5.0, 6.2], "r²SCAN+rVV10": [6.2, 7.4, 8.2], "optB88-vdW": [3.4, 5.1, 6.2], "RPBE": [-2.8, -0.1, 1.9], "range": [9.0, 7.5, 6.3], "range_without_RPBE": [2.8, 2.4, 2.0]}}, "from_the_gas": {"about": "Of an ideal gas that is trapped at every collision, and then either leaves or takes this step, on 15 sites a nm². It assumes a free way to where the path begins, which may be a ready hole in the layer, so the real chance may be orders of magnitude lower.", "collisions_per_site_and_s_at_10_Pa": [5200.0, 4700.0, 4300.0], "log10_chance_per_collision_if_the_way_in_is_free": {"rev-vdW-DF2": [-8.1, -7.4, -6.8], "r²SCAN+rVV10": [-10.8, -9.6, -8.7], "optB88-vdW": [-5.9, -5.5, -5.3], "RPBE": [-27.9, -23.7, -20.7], "range": [22.0, 18.2, 15.4], "range_without_RPBE": [4.9, 4.1, 3.4]}}}, "in_rev-vdW-DF2": {"apart": {"Ni(tmeda)Cl2*": "no bond to the slab"}, "along_the_path": {"before": {"eV_against_the_top_on_the_structures_mesh": -0.63, "parting_Ni1–N17_Å": 2.1, "bonded": "Cl to 1 Ni; Cl to 1 Si"}, "top": {"eV_against_the_top_on_the_structures_mesh": 0.0, "parting_Ni1–N17_Å": 2.11, "bonded": "Cl to 1 Ni"}, "after": {"eV_against_the_top_on_the_structures_mesh": -0.23, "parting_Ni1–N17_Å": 2.14, "bonded": "Ni to 1 Si; Cl to 1 Ni"}}, "at_the_top": {"bonds_to_the_slab_Å": {"Cl26–Ni(s)": [2.4]}, "own_bonds_Å": {"Ni1–N6": 2.11, "C2–N6": 1.48, "N6–C7": 1.48, "N6–C11": 1.48, "C11–C14": 1.52, "Ni1–N17": 2.11, "C14–N17": 1.48, "N17–C18": 1.48, "N17–C22": 1.48, "Ni1–Cl26": 2.29, "Ni1–Cl27": 2.22}, "bader_charge_e": -0.3, "bader_charges_e": {"Ni1": 0.7, "C2": 0.3, "N6": -0.94, "C7": 0.31, "C11": 0.31, "C14": 0.31, "N17": -0.94, "C18": 0.3, "C22": 0.29, "Cl26": -0.57, "Cl27": -0.63}, "work_function_eV": {"the_layer_alone": 4.12, "with_it": 3.12}, "moment_of_the_cell_μB": 1.31, "wavenumbers_cm-1": "42i 37 46 58 62 71 79 97 120 139 158 167 181 199 202 211 237 252 267 273 280 293 297 373 391 428 441 451 472 572 757 787 922 938 989 998 1005 1025 1038 1078 1081 1104 1141 1163 1196 1227 1234 1262 1268 1330 1359 1384 1388 1409 1416 1423 1426 1430 1437 1441 1444 1447 1450 1456 1457 2877 2881 2884 2886 2889 2902 2976 3000 3001 3003 3011 3024 3042 3047 3053 3070", "to_the_nearest_spectators_Å": ["Ni1–H(l) 2.38", "Cl27–H(l) 2.45", "H5–H(l) 2.51"], "structure_Å": "Ni1 0.00 0.00 3.42; C2 -2.45 -1.19 4.80; H3 -3.09 -0.38 4.40; H4 -2.92 -1.60 5.71; H5 -2.38 -1.97 4.03; N6 -1.10 -0.67 5.09; C7 -0.30 -1.75 5.70; H8 -0.25 -2.59 5.00; H9 0.72 -1.39 5.87; H10 -0.74 -2.09 6.65; C11 -1.18 0.51 5.98; H12 -1.99 0.39 6.73; H13 -0.24 0.58 6.54; C14 -1.40 1.77 5.15; H15 -1.49 2.65 5.81; H16 -2.33 1.68 4.57; N17 -0.28 1.94 4.20; C18 0.93 2.44 4.89; H19 1.73 2.56 4.15; H20 0.71 3.41 5.38; H21 1.27 1.71 5.63; C22 -0.65 2.91 3.14; H23 0.14 2.93 2.38; H24 -0.78 3.92 3.56; H25 -1.59 2.60 2.66; Cl26 -0.42 -1.85 2.15; Cl27 2.15 0.13 2.87; Ni(s) -0.45 -1.26 -0.18; H(l) -1.95 0.51 2.15; H(l) 2.77 2.41 2.22; H(l) -3.99 -2.67 2.24"}}, "notes": ["Each method takes the free molecule at its own lowest spin, with 0 unpaired electrons in rev-vdW-DF2, but 2 in r²SCAN+rVV10 and 2 in RPBE. On the surface they all began from rev-vdW-DF2's spin, so one that favours another may bind it too weakly, by up to several tenths of an eV.", "Ni(tmeda)Cl2* is bound differently on the clean face (Ni to 1 Si; Cl to 1 Si (×2)), so the two faces' values are of unlike states.", "The clean face's top is no saddle.", "In RPBE the reactant lies above the free molecule at this structure, so barriers and rates from that state mean little there."], "doubts": ["Some of these results are doubtful; see the notes after them."], "notes_on_the_results": {"doubts": ["On PET-MAD 17 of 112 starts of Ni(tmeda)Cl2* on the clean face broke up, so it may split as it lands. Its state is only the lowest that stayed whole."]}, "run_times": ["a search for a fragment's layers with the learned potential PET-MAD (200 atoms): 7,613 s on 16 vCPUs (AMD EPYC).", "anneals by molecular dynamics, and relaxations with a learned potential, and not DFT (152 atoms): 76 s on one shared H100.", "relaxations with a learned potential, and not DFT (152 atoms): 1 s on one shared H100.", "rev-vdW-DF2 relaxation of a slab in our DFT code, 4 runs (152 atoms): 184 to 346 s each on 16 vCPUs (AMD EPYC, Intel Xeon).", "rev-vdW-DF2 single point on a slab in our DFT code, with a search for lower electronic states, 3 runs (152 atoms): 53 to 969 s each on 16 vCPUs (AMD EPYC, Intel Xeon).", "a search for a fragment's poses with the learned potential PET-MAD (147 atoms): 1,884 s on 16 vCPUs (AMD EPYC).", "a search for a step's saddles with the learned potential PET-MAD, 3 runs (147 to 179 atoms): 5,198 to 7,147 s each on 16 vCPUs (AMD EPYC, Intel Xeon).", "a search for a fragment's poses among spectators with the learned potential PET-MAD (179 atoms): 1,091 s on 16 vCPUs (Intel Xeon).", "rev-vdW-DF2 search for a saddle and its ends in our DFT code, with the learned potential PET-MAD choosing the steps, 2 runs (179 atoms): 2,590 to 3,678 s each on 16 vCPUs (Intel Xeon).", "r²SCAN+rVV10 single point on a slab in our DFT code, with a search for lower electronic states (152 atoms): 402 s on 16 vCPUs (Intel Xeon).", "optB88-vdW single point on a slab in our DFT code, with a search for lower electronic states (152 atoms): 94 s on 16 vCPUs (AMD EPYC).", "RPBE single point on a slab in our DFT code, with a search for lower electronic states (152 atoms): 92 s on 16 vCPUs (AMD EPYC).", "rev-vdW-DF2 single point on a slab in our DFT code, with a search for lower electronic states (179 atoms): 1,302 s on 32 vCPUs (Intel Xeon).", "r²SCAN+rVV10 single point on a slab in our DFT code, with a search for lower electronic states (179 atoms): 962 s on 32 vCPUs (Intel Xeon).", "optB88-vdW single point on a slab in our DFT code, with a search for lower electronic states (179 atoms): 782 s on 32 vCPUs (Intel Xeon).", "RPBE single point on a slab in our DFT code, with a search for lower electronic states (179 atoms): 709 s on 32 vCPUs (Intel Xeon).", "rev-vdW-DF2 force constants of an adsorbate by finite differences in our DFT code, 5 runs (179 atoms): 1,596 to 5,262 s each on 16 vCPUs (AMD EPYC, Intel Xeon)."]}